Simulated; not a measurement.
{"formula": "Fe3Si", "space_group": "Pm-3m", "property": "relaxed structure and formation energy", "method": {"name": "r²SCAN", "program": "dft", "known_error": "On magnetic metals in our tests, it missed measured formation enthalpies by 0.08 eV per atom and volumes by 2% on average. Its competing phases and elements may have used any of our builds. Put on one zero, their energies agreed within 0.13 meV per atom in nine of ten, but about one magnetic run in fifty ended in another state."}, "notes": ["A learned potential took the relaxation's first steps, and DFT finished it. No distortion of lower symmetry was looked for, except any that an order of spins or orbitals brings, so the crystal may be unstable against one.", "The hull is built from a list of measured and predicted phases of these elements, in the same method. Most of those were relaxed by a learned potential and then loosely by DFT, which in a few left the potential's cell as it was.", "In our tests the cohesive energies of 22 transition metals missed by 0.4 eV per atom on average, and a compound carries its elements' errors in proportion.", "The states at the Fermi level are averaged over about 0.1 eV.", "The formation energy is relative to ferromagnetic bcc Fe and diamond Si.", "r²SCAN puts the magnetic metals Cr, Fe and Co too low in energy beside many of their compounds, so one that has been made can seem unstable, most of all where that element is among its competing phases. In our tests, the formation energies of CoSb, Co₂P, Zr₂Co, HfCo₂, FeGe, FeSi and Cr₃Si lay about 0.1 to 0.2 eV per atom above measured ones, but those of Pt's alloys with Cr or Fe (CrPt₃, FePt, FePt₃ and Fe₃Pt) lay about as far below.", "r²SCAN can give a metal moments that are too large, or that the real one lacks, and can choose the wrong order."], "caution": "Some of these results are doubtful; see the notes after them.", "values": {"formation_energy_eV_per_atom": -0.203, "energy_above_hull_meV_per_atom": 14, "cohesive_energy_eV_per_atom": 4.87, "band_gap_eV": 0.0, "states_at_fermi_level_per_eV_per_atom": 0.48, "unenhanced_sommerfeld_coefficient_mJ_per_K2_per_mol_of_atoms": 1.14, "density_g_per_cm3": 6.98, "volume_Å3_per_atom": 11.63, "magnetic_order": "ferromagnetic", "kind_of_order_is_decided_in_this_method": true, "net_moment_μB_per_formula_unit": 7.57, "dimensions_of_bonding": 3, "is_polar": false, "nearest_neighbours_Å": {"Fe–Fe": 2.54, "Fe–Si": 2.54}, "neighbours": {"Fe": "8 Fe at 2.54 Å and 4 Si at 2.54 Å [cuboctahedron]", "Si": "12 Fe at 2.54 Å [cuboctahedron]"}, "shortest_distances_of_other_pairs_Å": {"Si–Si": 3.6}, "lowest_mixture_of_other_formulas": [{"formula": "Fe5Si", "space_group": "P-3m1", "share_of_atoms": 0.6, "formation_energy_eV_per_atom": -0.156, "structure_is_from": "Alexandria"}, {"formula": "Fe5Si3", "space_group": "P6_3/mcm", "share_of_atoms": 0.4, "formation_energy_eV_per_atom": -0.239, "structure_is_from": "the Materials Project"}], "energy_above_that_mixture_meV_per_atom": -14}, "measured": ["Measured on Fe3Si (Fm-3m): band gap 0 eV (metallic, no gap).", "Measured on Fe3Si (D0_3, Fm-3m): density 7.25 g/cm³ (from lattice parameters).", "Measured on Fe3Si (Fm-3m): density 7.191 g/cm³ (single crystal, 293 K).", "Measured on Fe3Si (D0_3, Fm-3m): density 7.182 g/cm³ (X-ray).", "Measured on Fe3Si (Fm-3m): formation enthalpy -103 kJ/mol (at 298 K, by metal solution calorimetry).", "Measured on Fe3Si (Fm-3m): formation enthalpy -93.8 kJ/mol (298 K).", "Measured on Fe3Si (Fm-3m): saturation moment per atom 1.2 μB (saturation magnetization).", "Measured on Fe3Si (DO3, Fm-3m): saturation moment per atom 1.2 μB (extrapolated to 0 K).", "Measured on Fe3Si (D0_3 (AlFe3 type), Fm-3m): saturation moment per atom 1.21 μB (6.5 K).", "Measured on Fe3Si (Fm-3m): volume 11.24 Å³/atom (diffraction).", "Measured on Fe3Si (Fm-3m): volume 11.34 Å³/atom (diffraction)."], "structure": {"cell": {"a": 3.597}, "sites": [["Fe", "3c", 0, 0.5, 0.5], ["Si", "1a", 0, 0, 0]], "relaxed_in": "r²SCAN", "before_relaxation": {"source": "a calculated one from the Alexandria database", "space_group": "P4/mmm", "cell": {"a": 3.919, "c": 2.824}, "sites": [["Fe", "1a", 0, 0, 0], ["Fe", "2e", 0, 0.5, 0.5], ["Si", "1c", 0.5, 0.5, 0]]}}, "notes_on_the_results": {"notes": ["The crystal's relaxation moved far from the starting structure.", "The crystal's relaxation began in space group P4/mmm with 4 atoms in the primitive cell, and ended within 0.03 Å of the higher symmetry of space group Pm-3m.", "The crystal lies 14 meV per atom above another structure of this formula, one from our own calculations in space group Pm-3n. That structure has a formation energy of −0.217 eV per atom and 11.7 Å³ per atom, and is listed with 8 atoms in its primitive cell. On its own mesh of k-points, that structure's gap is zero in r²SCAN.", "Another structure of this formula, a measured one (COD 9015475) in space group Fm-3m, lies 1 meV per atom above the crystal, which counts as a tie, and its volume is about 4% smaller.", "The relaxed crystal is itself among the listed phases, one built by analogy with a form of Ni₃Si."]}, "run_times": {"relaxation_and_ground_state": ["The learned potential PET-OMat, first guess at the structure, which DFT may not use (4 atoms): 9 s on 4 vCPUs (AMD EPYC).", "r²SCAN single point, 13 runs: from 5 s (4 atoms, 200 k-points, spin-polarised) to 18 s (8 atoms, 448 k-points, spin-polarised, light settings) on 4 vCPUs (AMD EPYC), summing to 2.3 min.", "r²SCAN single point, 2 runs (spin-polarised, light settings): 6 s (8 atoms, 8×8×8 k-mesh) and 10 s (16 atoms, 256 k-points) on 16 vCPUs (AMD EPYC).", "r²SCAN relaxation, 2 runs (4 atoms, spin-polarised): 15 s (810 k-points, 6 steps) and 25 s (882 k-points, 10 steps) on 4 vCPUs (AMD EPYC).", "r²SCAN relaxation, 9 runs (spin-polarised): from 13 s (4 atoms, 4,394 k-points, 5 steps) to 58 s (8 atoms, 968 k-points, 13 steps) on 16 vCPUs (AMD EPYC), summing to 4.3 min.", "r²SCAN single point with band energies (4 atoms, 4,394 k-points, bands at 176 k-points, spin-polarised): 18 s on 4 vCPUs (AMD EPYC).", "Together these used 87 vCPU-minutes."]}}